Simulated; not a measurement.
{"formula": "BaZn2InSn", "space_group": "P4/nmm", "property": "electric field gradients and quadrupole couplings", "method": {"name": "r²SCAN", "program": "dft", "known_error": "In our tests on 74 crystals, 83 quadrupole couplings of various elements lay typically 10% from the measured ones, and within 25% four times in five, though small ones can be far off."}, "notes": ["The gradients are for atoms at rest. Vzz is the tensor's principal value of largest size. A coupling is the size of eQVzz/h, for the isotope's tabulated quadrupole moment Q (Stone, IAEA, INDC(NDS)-0833, 2021). A site's number counts its element's sites in the structure's order.", "Spin–orbit coupling is left out, which can move the gradients at and beside In and Sn. In our tests it moved some heavy elements' by next to nothing, and Bi's in Bi₂Se₃ by over half."], "caution": "Some of these results are doubtful; see the notes after them.", "values": {"sites": {"Ba": {"Vzz_1e21_V_per_m2": 4.03, "asymmetry": 0.0, "isotope": "137Ba", "quadrupole_coupling_size_MHz": 23.0, "highest_NQR_line_MHz": 11.5}, "Zn1": {"Vzz_1e21_V_per_m2": -2.48, "asymmetry": 0.0, "isotope": "67Zn", "quadrupole_coupling_size_MHz": 7.31, "highest_NQR_line_MHz": 2.19}, "Zn2": {"Vzz_1e21_V_per_m2": -1.09, "asymmetry": 0.0, "isotope": "67Zn", "quadrupole_coupling_size_MHz": 3.22, "highest_NQR_line_MHz": 0.966}, "In": {"Vzz_1e21_V_per_m2": -11.5, "asymmetry": 0.0, "Vzz_axis": "along c", "isotope": "115In", "quadrupole_coupling_size_MHz": 214, "highest_NQR_line_MHz": 35.7}, "Sn": {"Vzz_1e21_V_per_m2": 1.44, "asymmetry": 0.0}}}, "structure": {"origin_choice": 2, "cell": {"a": 4.684, "c": 11.565}, "sites": [["Ba", "2c", 0.25, 0.25, 0.2405], ["Zn", "2a", 0.75, 0.25, 0], ["Zn", "2c", 0.25, 0.25, 0.636], ["In", "2b", 0.75, 0.25, 0.5], ["Sn", "2c", 0.25, 0.25, 0.8717]], "relaxed_in": "r²SCAN", "starting_structure": "a calculated one from the Open Quantum Materials Database"}, "ground_state": {"method": "r²SCAN", "program": "dft", "energy_above_hull_meV_per_atom": 5, "magnetic_order": "none"}, "notes_on_the_results": {"notes": ["By Löwdin's projections, In's p orbital along the axis of Vzz holds 1.00 electrons, and the two across it 0.74 each on average. These counts move charge from anions to cations, so they compare only between sites with like neighbours, and to about 0.03 electron. In our tests such counts followed large changes of a gradient, but not always those of about 10%.", "At Ba, Zn1, Zn2 and Sn, a coarser mesh of k-points may change the gradient by up to a quarter, or by 0.04 × 10²¹ V/m² where it is small."]}, "run_times": {"this_property": ["r²SCAN single point with electric field gradients, 2 runs (10 atoms): 11 s (726 k-points) and 18 s (1,568 k-points) on 16 vCPUs (AMD EPYC).", "r²SCAN single point (10 atoms, 384 k-points): 32 s on 4 vCPUs (AMD EPYC).", "Together these used 9.9 vCPU-minutes."]}}